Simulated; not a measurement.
{"formula": "CaAg2V4O12", "space_group": "P4/nbm", "property": "spin–orbit splittings at the band edges", "method": {"name": "r²SCAN with spin–orbit coupling", "program": "dft", "known_error": "In our tests on 11 semiconductors with no atom heavier than tellurium, r²SCAN's split-off energies were typically 5% under the measured ones (in Carrier and Wei, arXiv:cond-mat/0403409), while its gaps are usually too narrow, and its spin splittings have had only one test against measurement (Sakano et al., arXiv:1205.3005)."}, "notes": ["The bands, and so the gap, were made self-consistent with spin–orbit coupling, with no atom moved.", "The crystal has an inversion, which with time reversal keeps every level twofold, so no band's spins are split.", "The remaining notes are on the crystal's structure and ground state.", "r²SCAN puts Cu's and Ag's filled d levels too high, so such a compound's gap is typically 0.8 to 1.5 eV too narrow, and can close."], "structure": {"origin_choice": 2, "cell": {"a": 10.337, "c": 4.972}, "sites": [["Ag", "4e", 0, 0, 0], ["Ca", "2a", 0.25, 0.25, 0], ["V", "8l", 0.5267, 0.25, 0.5], ["O", "8m", 0.1299, 0.8701, 0.353], ["O", "16n", 0.0606, 0.1815, 0.2596]], "relaxed_in": "r²SCAN", "starting_structure": "a calculated one from the Materials Project"}, "values": {"r²SCAN_gap_without_the_coupling_eV": 2.0, "r²SCAN_gap_with_the_coupling_eV": 1.97, "valence_top_at": "Z", "conduction_bottom_at": "Γ", "valence_spin_splitting_meV": 0, "valence_spin_splitting_coefficient_α_eV_Å": 0, "conduction_spin_splitting_meV": 0, "conduction_spin_splitting_coefficient_α_eV_Å": 0}, "ground_state": {"method": "r²SCAN", "program": "dft", "energy_above_hull_meV_per_atom": 0, "magnetic_order": "none"}, "notes_on_the_results": {"notes": ["Without the coupling, neither edge is a threefold level that lies clear of the other bands, so no split-off energy is given."]}, "run_times": {"this_property": ["r²SCAN+SOC single point with band energies (38 atoms, 24 k-points, with a search for the band edges over many further k-points): 34 s on 16 vCPUs (AMD EPYC)."]}}